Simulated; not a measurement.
{"formula": "SrBrF", "space_group": "P4/nmm", "property": "band gap", "method": {"name": "HSE06, without phonons or spin–orbit coupling, but for the values that name the coupling", "program": "dft"}, "notes": ["The change that spin–orbit coupling makes to the gap is from HSE06 made self-consistent with it."], "values": {"band_gap_eV": 6.47, "gap_type": "direct", "valence_top_at": "Γ", "conduction_bottom_at": "Γ", "least_direct_gap_eV": 6.47, "band_gap_with_spin_orbit_eV": 6.28, "least_direct_gap_with_spin_orbit_eV": 6.28}, "structure": {"origin_choice": 2, "cell": {"a": 4.218, "c": 7.408}, "sites": [["Sr", "2c", 0.25, 0.25, 0.1836], ["Br", "2c", 0.25, 0.25, 0.65], ["F", "2a", 0.75, 0.25, 0]], "relaxed_in": "r²SCAN", "starting_structure": "a calculated one from the Materials Project"}, "ground_state": {"method": "r²SCAN", "program": "dft", "energy_above_hull_meV_per_atom": 0, "band_gap_eV": 5.85, "magnetic_order": "none"}, "notes_on_the_results": {"on_the_method": {"known_error": "In our tests on 19 halides to which it gave over 6 eV, HSE06 was 2 eV narrower than the measured gap on average."}}, "run_times": {"this_property": ["HSE06 single point with band energies (6 atoms, 75 k-points, bands at 4 k-points): 9 s on 16 vCPUs (AMD EPYC).", "r²SCAN+SOC single point with band energies (6 atoms, 75 k-points, with a search for the band edges over many further k-points): 6 s on 16 vCPUs (AMD EPYC).", "HSE06+SOC single point (6 atoms, 75 k-points): 25 s on 16 vCPUs (AMD EPYC).", "Together these used 11 vCPU-minutes."]}}